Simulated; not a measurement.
{"formula": "Y3Au5", "space_group": "P-62m", "property": "optical response and colour of a metal", "method": {"name": "r²SCAN", "program": "dft", "known_error": "In our tests on 21 metals, its reflectance near 633 nm missed the measured one by 4 percentage points in the median, but by 19 to 28 in copper, TiN and AuAl₂, and in an earlier test by 38 in VN."}, "notes": ["The spectrum is that of independent particles, without local fields or spin–orbit coupling. The free electrons' damping isn't calculated, but taken as 0.1 eV. The transitions between bands are smeared by 0.1 eV, and their lifetimes, which would smooth peaks and dips, are left out.", "A reflectance is a flat surface's at normal incidence, and the colour is that of its mirror reflection in daylight. They and ε are means over polarisations. The film is free-standing and has that mean ε, and the sunlight is AM1.5G. The sphere is far smaller than the wavelength, and a value for a range is a mean over photon energy. The dip is the lowest clear local minimum from 390 to 750 nm, and its place is only rough.", "r²SCAN puts the filled d bands of Au too high, so any transitions from them begin too low, in a true metal by some tenths of an eV.", "The lowest plasmon is taken as the first energy at which ε₁ rises through zero with an ε₂ under 2, or under 5 if that zero is sharp. The strongest peak of energy loss can lie far higher. Over 8 eV ε₁ often grazes zero, so the plasmon can be many eV wide, and another zero could have counted. Its energy hasn't been tested against measurement."], "values": {"unscreened_plasma_energy_of_free_electrons_eV": 3.68, "least_unscreened_plasma_energy_over_polarisations_eV": 3.33, "polarisation_of_plasmon_and_onset": "along c", "lowest_plasmon_eV": 10.73, "interband_onset_eV": null, "reflectance_percent": {"450 nm": 51, "550 nm": 44, "633 nm": 50, "650 nm": 54}, "permittivity_at_633_nm": {"ε1": -2.7, "ε2": 8.8}, "dip_in_reflectance": {"wavelength_nm": 540, "reflectance_percent": 44}, "interband_ε2": {"0.5 eV": 118, "0.75 eV": 51, "1 eV": 42, "1.25 eV": 24, "1.5 eV": 14, "2 eV": 8.8, "3 eV": 7.7, "5 eV": 6.4}, "plasmonic_quality_−ε1/ε2_at_633_nm": 0.31, "colour_CIELAB": {"L*": 73, "a*": 5, "b*": -5, "C*": 7}, "sunlight_absorbed_by_an_opaque_piece_percent": 38, "daylight_through_a_10_nm_film_percent": 37, "width_of_hyperbolic_range_eV": 0.0, "absorption_of_a_small_sphere_in_water_um2_per_um3": {"400 to 700 nm": 24, "700 to 1350 nm": 5.7}, "mean_interband_ε2_from_800_to_2500_nm": 45}, "structure": {"cell": {"a": 7.376, "c": 3.752}, "sites": [["Y", "3f", 0.3804, 0, 0], ["Au", "2d", "1/3", "2/3", 0.5], ["Au", "3g", 0.7692, 0, 0.5]], "relaxed_in": "r²SCAN", "starting_structure": "a calculated one from the Alexandria database"}, "ground_state": {"method": "r²SCAN", "program": "dft", "energy_above_hull_meV_per_atom": 52, "magnetic_order": "none"}, "notes_on_the_results": {"notes": ["The free electrons' plasma energy is 3.68 eV (3.3 across c and 4.3 along c). The plasmon is given for light polarised along c, where the crystal conducts best. That polarisation's ε₁ first rises through zero at 2.25 eV, but with an ε₂ of 6.2 that is too damped to count as a plasmon. The lowest zero that is sharp, or has little loss, is the plasmon at 10.73 eV.", "Up to 8 eV, the mean ε₂ of the transitions between bands has local peaks of 13 at 2.6 eV and 7.6 at 4.2 eV. For light polarised along c, the ε₂ of the transitions between bands is already over 1 at 0.3 eV, the lowest energy that is looked at, so no onset is given. A clear window, in which it stays under 1 just above the plasmon, is looked for only where the plasmon lies under 5 eV.", "At 633 nm, depending on the polarisation, it reflects 48% across c and 54% along c, a contrast of 6 points.", "Between 0.5 and 5 eV, a small sphere of it in water absorbs with its most prominent peak at 3.48 eV, where its cross-section for each volume is 48 μm² per μm³ and ε is −1.8 + 5.9i for the polarisation that absorbs most. By 5 eV that cross-section has risen further, to 58. The sphere's plasmon needs ε₁ near −3.5 and a small ε₂.", "From 2.27 eV to 3.79 eV, ε₁ is negative for one polarisation and positive for another, and that is the widest of several such stretches. But to count as hyperbolic it has to be larger in size than ε₂ in both, and no such range is 0.05 eV wide. Within that stretch it comes nearest at 3.35 eV, where ε is −2.4 + 6.7i across c and 1.9 + 5.1i along c."]}, "run_times": {"this_property": ["r²SCAN single point with independent-particle optics (8 atoms, 432 k-points, 132 bands, k·p interpolation between the k-points): 93 s on 4 vCPUs (AMD EPYC)."]}}